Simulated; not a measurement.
{"formula": "In5Al", "space_group": "I4/mcm", "property": "plasma frequency and Fermi velocity", "method": {"name": "r²SCAN", "program": "The DFT code and BoltzTraP2 26.3.1", "known_error": "In our tests on 28 metals, its plasma frequencies missed the measured ones by 13% in the median and were mostly too high, most of all in the magnets Fe and FeSn, at 1.7 and 2.6 times the measured."}, "notes": ["BoltzTraP2 interpolated the bands from 3434 irreducible k-points. The sums over the Fermi surface are at 300 K, without spin–orbit coupling. The plasma frequency is Drude's, unscreened. All electrons are taken to have one mean free path λ, which isn't calculated. Correlations that make electrons heavier are left out."], "structure": {"cell": {"a": 7.024, "c": 12.415}, "sites": [["In", "4c", 0, 0, 0], ["In", "16l", 0.1528, 0.6528, 0.1377], ["Al", "4a", 0, 0, 0.25]], "relaxed_in": "r²SCAN", "starting_structure": "a calculated one from the Alexandria database"}, "values": {"plasma_frequency_eV": 7.11, "rms_fermi_velocity_1e5_m_per_s": 10.6, "resistivity_times_mean_free_path_1e-16_ohm_m2": 10.9, "lowest_plasma_frequency_eV": 6.61, "highest_plasma_frequency_eV": 8.01, "resistivity_times_mean_free_path_along_best_axis_1e-16_ohm_m2": 9.18, "resistivity_times_mean_free_path_along_worst_axis_1e-16_ohm_m2": 12.0}, "ground_state": {"method": "r²SCAN", "program": "dft", "energy_above_hull_meV_per_atom": 78, "magnetic_order": "none"}, "notes_on_the_results": {"notes": ["The plasma frequency is 6.61 eV in the ab plane and 8.01 along c, with a root mean square of 7.11. On their own k-mesh, these sums have 0.44 states per eV and atom at the Fermi level.", "The resistivity times λ is 12.0 × 10⁻¹⁶ Ω m² in the ab plane and 9.18 along c, with a harmonic mean of 10.9."]}, "run_times": {"this_property": ["r²SCAN single point with band energies (12 atoms, 144 k-points, bands at 30 k-points): 17 s on 4 vCPUs (Intel Xeon).", "r²SCAN single point with band energies, 11 runs (12 atoms, 144 k-points): from 11 s (bands at 180 k-points) to 80 s (bands at 1,717 k-points) on 16 vCPUs, summing to 6.9 min.", "BoltzTraP2, band interpolation and Boltzmann transport, 5 runs (12 atoms): from 13 s (7 bands, 30 irreducible k-points) to 26 s (8 bands, 1,221 irreducible k-points) on 4 vCPUs (AMD EPYC), summing to 88 s.", "BoltzTraP2, band interpolation and Boltzmann transport (12 atoms, 8 bands, 3,434 irreducible k-points): 61 s on 32 vCPUs (AMD EPYC).", "Together these used 2.5 vCPU-hours."]}}